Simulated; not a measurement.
{"formula": "MgIn2Sn5", "space_group": "Imm2", "property": "optical response and colour of a metal", "method": {"name": "r²SCAN", "program": "dft", "known_error": "In our tests on 21 metals, its reflectance near 633 nm missed the measured one by 4 percentage points in the median, but by 19 to 28 in copper, TiN and AuAl₂, and in an earlier test by 38 in VN."}, "notes": ["The spectrum is that of independent particles, without local fields or spin–orbit coupling. The free electrons' damping isn't calculated, but taken as 0.1 eV. The transitions between bands are smeared by 0.1 eV, and their lifetimes, which would smooth peaks and dips, are left out.", "A reflectance is a flat surface's at normal incidence, and the colour is that of its mirror reflection in daylight. They and ε are means over polarisations. The film is free-standing and has that mean ε, and the sunlight is AM1.5G. The sphere is far smaller than the wavelength, and a value for a range is a mean over photon energy.", "The lowest plasmon is taken as the first energy at which ε₁ rises through zero with an ε₂ under 2, or under 5 if that zero is sharp. The strongest peak of energy loss can lie far higher. Over 8 eV ε₁ often grazes zero, so the plasmon can be many eV wide, and another zero could have counted. Its energy hasn't been tested against measurement.", "The remaining notes are on the crystal's structure and ground state.", "r²SCAN puts grey tin, the reference for Sn, about 0.1 eV per atom too far below white tin, the metal (against the real difference in Mehl et al., arXiv:2010.07168). So a metal's formation energy can be about 0.1 eV too high for each Sn atom, as our fit to measured intermetallics also finds, with a wide scatter. That changes its energy above the hull only where elemental Sn is a competing phase."], "values": {"unscreened_plasma_energy_of_free_electrons_eV": 7.33, "least_unscreened_plasma_energy_over_polarisations_eV": 7.25, "polarisation_of_plasmon_and_onset": "none, as they are those of the mean ε", "lowest_plasmon_eV": 12.55, "interband_onset_eV": null, "reflectance_percent": {"450 nm": 85, "550 nm": 86, "633 nm": 87, "650 nm": 87}, "permittivity_at_633_nm": {"ε1": -41, "ε2": 23}, "interband_ε2": {"0.5 eV": 250, "0.75 eV": 119, "1 eV": 74, "1.25 eV": 59, "1.5 eV": 42, "2 eV": 21, "3 eV": 7.8, "5 eV": 1.6}, "plasmonic_quality_−ε1/ε2_at_633_nm": 1.8, "colour_CIELAB": {"L*": 94, "a*": 0, "b*": 0, "C*": 0}, "sunlight_absorbed_by_an_opaque_piece_percent": 13, "daylight_through_a_10_nm_film_percent": 12, "width_of_hyperbolic_range_eV": 0.0, "absorption_of_a_small_sphere_in_water_um2_per_um3": {"400 to 700 nm": 4.7, "700 to 1350 nm": 1.2}, "mean_interband_ε2_from_800_to_2500_nm": 94}, "structure": {"cell": {"a": 6.82, "b": 9.148, "c": 6.73}, "sites": [["Mg", "2a", 0, 0, 0], ["In", "2b", 0, 0.5, 0.0174], ["In", "2b", 0, 0.5, 0.4943], ["Sn", "2a", 0, 0, 0.4769], ["Sn", "8e", 0.2349, 0.2512, 0.7474]], "relaxed_in": "r²SCAN", "starting_structure": "a calculated one from the Alexandria database"}, "ground_state": {"method": "r²SCAN", "program": "dft", "energy_above_hull_meV_per_atom": 158, "magnetic_order": "none"}, "notes_on_the_results": {"notes": ["The free electrons' plasma energy is 7.33 eV (7.3 along a, 7.3 along b and 7.4 along c). With the transitions between bands, the lowest plasmon lies at 12.55 eV, where the mean ε₁ rises through zero and ε₂, with the free electrons' part, is 0.13.", "The mean ε₂ of the transitions between bands is already over 1 at 0.3 eV, the lowest energy that is looked at, so no onset is given. A clear window, in which it stays under 1 just above the plasmon, is looked for only where the plasmon lies under 5 eV.", "At 633 nm, depending on the polarisation, it reflects 87% along a, 84% along b and 89% along c, a contrast of 4 points by the unrounded values.", "The absorption of a small sphere of it in water has no strong, clear peak between 0.5 and 5 eV, but rises to 58 μm² per μm³ by 5 eV. The sphere's plasmon needs ε₁ near −3.5 and a small ε₂."]}, "run_times": {"this_property": ["r²SCAN single point with independent-particle optics (8 atoms, 300 k-points, 150-point k-mesh for the optics, 113 bands, k·p interpolation between the k-points): 2.0 min on 4 vCPUs (AMD EPYC)."]}}